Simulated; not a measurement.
{"formula": "BaAgVS4", "space_group": "P2_1/m", "property": "orbital make-up of the electronic states", "method": {"name": "r²SCAN+rVV10, with Löwdin's projections of the states", "program": "our DFT code", "known_error": "In our tests on 61 crystals, our DFT code and VASP agreed within 0.05 eV on a centre and 1 point on a share nine times in ten, but another choice of orbitals often changes a share by 10 to 60% of itself, and typically moves a centre by 0.1 eV, or by 0.3 for an early metal's d and 0.7 for a metal's p."}, "notes": ["Our DFT code projects the states on free atoms' orbitals, made orthogonal by Löwdin's method, and our own script averages over energy, so counts and shares are approximate.", "A shell's centre is the mean energy of the middle 80% of its filled states, over all its element's atoms, and its marks are the means around their 10% and 90% points. Its count includes its share of the bonds, so a formally empty shell has one too.", "Energies are from the valence-band top, and states are counted down to −12 eV, or −17 for Ba 5p, V 3d and S 3p. A shell may have gaps between its marks, so its centre is a mean and needn't be a level. Weight in a distant band can pull a mark far out, and the centre too.", "The shares of the highest filled and the lowest empty state are means over any states that are degenerate with them. Those within 0.3 eV can differ, since a flatter band nearby can outweigh that state.", "The rest of the states lies in shells that aren't named, such as most elements' outer s, or in no orbital, as between the atoms. Most metals' empty p shells aren't projected on, so their neighbours' counts and shares take in part of that weight.", "The empty d shell of Ba is projected on for the shares, and not for the counts.", "The d shell of Ba is wide enough to take in part of the neighbours' states, so its weight in the filled states can be too high.", "These states are calculated without spin–orbit coupling, which would split Ba 5p.", "The remaining notes are on the crystal's structure and ground state.", "r²SCAN+rVV10 puts Cu's and Ag's filled d levels too high, so such a compound's gap is typically 0.6 to 1.1 eV too narrow, and can close."], "structure": {"cell": {"a": 5.778, "b": 6.878, "c": 8.759, "beta": 108.04}, "sites": [["Ag", "2e", 0.2259, 0.25, 0.3926], ["Ba", "2e", 0.2239, 0.25, 0.9088], ["V", "2e", 0.6829, 0.25, 0.3019], ["S", "2e", 0.8362, 0.25, 0.1017], ["S", "2e", 0.9286, 0.25, 0.5396], ["S", "4f", 0.4545, -0.0018, 0.2687]], "relaxed_in": "r²SCAN+rVV10", "starting_structure": "a calculated one from the Alexandria database"}, "values": {"filled_shells": {"Ag 4d": {"electrons_per_atom": 9.8, "centre_eV": -3.28, "lower_mark_eV": -4.4, "upper_mark_eV": -1.4}, "Ba 5p": {"electrons_per_atom": 6.0, "centre_eV": -12.7, "lower_mark_eV": -13.4, "upper_mark_eV": -11.8}, "V 3d": {"electrons_per_atom": 3.8, "centre_eV": -2.83, "lower_mark_eV": null, "upper_mark_eV": -1.5}, "S 3p": {"electrons_per_atom": 4.8, "centre_eV": -2.47, "lower_mark_eV": -4.2, "upper_mark_eV": -0.5}}, "shares_within_0.3_eV_of_the_valence_band_top_percent": {"S 3p": 76, "Ag 4d": 15, "V 3d": 4, "Ba 5d": 2, "the rest": 3}, "shares_within_0.3_eV_of_the_conduction_band_bottom_percent": {"V 3d": 69, "S 3p": 19, "Ba 5d": 5, "Ag 4d": 1, "the rest": 7}, "shares_of_the_highest_filled_state_percent": {"S 3p": 80, "Ag 4d": 14, "Ba 5d": 2, "V 3d": 2, "the rest": 2}, "shares_of_the_lowest_empty_state_percent": {"V 3d": 75, "S 3p": 10, "Ba 5d": 7, "Ag 4d": 2, "the rest": 6}}, "ground_state": {"method": "r²SCAN+rVV10", "program": "our DFT code", "energy_above_hull_meV_per_atom": 45, "magnetic_order": "none"}, "notes_on_the_results": {"notes": ["Part of V 3d lies far down, among the s bands, which pull its lower mark down to −6.3 eV, so that isn't given as a value.", "The highest energy at which Ba 5p holds most of the states is −12.57 eV, with no empty range between that and the next filled states."]}, "run_times": {"this_property": ["Our DFT code, r²SCAN+rVV10 single point with density of states, 2 runs (14 atoms, 60 k-points, 560-point k-mesh for the density of states): 37 to 67 s each on 16 vCPUs.", "Of these, the runs added for the analysis of the shells (methods run: r²SCAN+rVV10) used 9.9 vCPU-minutes.", "Of these, the runs added for the analysis of the band edges (methods run: r²SCAN+rVV10) used 18 vCPU-minutes.", "A calculation may also rest on runs that weren't added for it."]}}